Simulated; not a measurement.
{"formula": "Sr2IrPtN", "space_group": "P4/mmm", "property": "electric field gradients and quadrupole couplings", "method": {"name": "r²SCAN", "program": "dft", "known_error": "These runs use's own PAW data, which differ from the ground state's."}, "notes": ["The gradients are for atoms at rest. Vzz is the tensor's principal value of largest size. A coupling is the size of eQVzz/h, for the isotope's tabulated quadrupole moment Q (Stone, IAEA, INDC(NDS)-0833, 2021).", "Spin–orbit coupling is left out, which can move the gradients at and beside Ir and Pt. In our tests it moved some heavy elements' by next to nothing, and Bi's in Bi₂Se₃ by over half."], "caution": "Some of these results are doubtful; see the notes after them.", "values": {"sites": {"Sr": {"Vzz_1e21_V_per_m2": -6.54, "asymmetry": 0.18, "isotope": "87Sr", "quadrupole_coupling_size_MHz": 48.2, "highest_NQR_line_MHz": 8.02}, "Ir": {"Vzz_1e21_V_per_m2": -63.1, "asymmetry": 0.0, "Vzz_axis": "along c (towards a neighbouring N)", "isotope": "191Ir", "quadrupole_coupling_size_MHz": 1245, "highest_NQR_line_MHz": 623}, "Pt": {"Vzz_1e21_V_per_m2": null}, "N": {"Vzz_1e21_V_per_m2": -4.81, "asymmetry": 0.0, "isotope": "14N", "quadrupole_coupling_size_MHz": 2.38, "highest_NQR_line_MHz": 1.78}}}, "structure": {"cell": {"a": 5.383, "c": 3.716}, "sites": [["Sr", "2e", 0, 0.5, 0.5], ["Ir", "1a", 0, 0, 0], ["Pt", "1c", 0.5, 0.5, 0], ["N", "1b", 0, 0, 0.5]], "relaxed_in": "r²SCAN", "starting_structure": "a calculated one from the Alexandria database"}, "ground_state": {"method": "r²SCAN", "program": "dft", "energy_above_hull_meV_per_atom": 69, "magnetic_order": "none"}, "notes_on_the_results": {"notes": ["In 10²¹ V/m², Vzz comes out as −3.1 (asymmetry 0.00) at Pt. That isn't given as a value, since it's what is left of large parts that cancel, on which our codes have disagreed.", "By Löwdin's projections in the DFT code, Ir's d orbitals hold 7.73 electrons, and dxy + dx²−y² − (dxz + dyz)/2 − dz² is +1.01, with z along the axis of Vzz. These counts move charge from anions to cations, so they compare only between sites with like neighbours, and to about 0.03 electron. A positive imbalance makes Vzz more positive, but uneven p orbitals, which aren't counted, often outweigh it.", "The gradient at Ir is less sure than the known error says.", "At Sr and N, a coarser mesh of k-points may change the gradient by up to a quarter, or by 0.04 × 10²¹ V/m² where it is small."]}, "run_times": {"this_property": ["r²SCAN single point with electric field gradients (5 atoms, 3,630 k-points): 36 s on 4 vCPUs (Intel Xeon).", "r²SCAN single point with electric field gradients on a coarser k-mesh as a check (5 atoms, 1,764 k-points): 17 s on 4 vCPUs (Intel Xeon).", "r²SCAN single point (5 atoms, 800 k-points): 12 s on 4 vCPUs (Intel Xeon).", "Together these used 4.3 vCPU-minutes."]}}